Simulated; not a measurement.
{"molecule": "Ir(EtCp)", "what": "The cross section and rate for the ionisation of (ethylcyclopentadienyl)iridium by electrons, with its polarisability, in the gas", "formula": "C7H9Ir", "ligands": {"EtCp": "ethylcyclopentadienyl"}, "about": "Each species is calculated as one molecule in vacuum, in its lowest form found. Molecules are chosen to fill series, and some have never been made.", "series": ["The ions of M(EtCp), in the gas", "The ions of IrX, in the gas", "The ions of Ir(EtCp)(C2H4)ₙ, in the gas", "The ions of Ir(EtCp)(CO)ₙ, in the gas"], "method": {"structure": "The lowest form found of the neutral, a triplet, from starts that the learned potential OrbMol-v2 proposed. It was relaxed in ωB97X-D3(BJ), in PySCF.", "cross_section": "The binary-encounter-Bethe (BEB) model of Kim and Rudd (Phys. Rev. A 50, 3954), a formula with no fitted constant, on the binding and kinetic energies of Hartree–Fock orbitals from PySCF 2.15.1. Those are in def2-TZVP. The level with the largest share (62%) of the orbital that ωB97X-D3(BJ)'s ion lacks is moved to ωB97M-V's vertical ionisation energy, as is any that lies above that, and the others keep Hartree–Fock's energies, which are often too deep. The rates depend strongly on those levels, so they're rougher than the peak. It's the total over all the ions that a collision gives, but leaves out excitation followed by autoionisation. Orbitals of like energies are listed together. Atoms beyond Ne have that basis uncontracted, and SBKJC core potentials, after Huo and Kim (Chem. Phys. Lett. 319, 576). Ionisation from those cores is left out.", "on_G₀W₀'s_levels": "The same sum, on ωB97X-D3(BJ)'s orbitals in that basis, with their binding energies from PySCF's G₀W₀ (density-fitted, by analytic continuation), and with no level moved. Each estimates a band of the photoelectron spectrum, without spin–orbit coupling, though beyond about 20 eV a real band often breaks up into satellites. Levels that DFT puts deeper than 40 eV only keep DFT's energies, and are marked so. A level's make-up is Löwdin's, in the free atoms' orbitals. Each spin has levels of its own, which only roughly stand for the ion's multiplets.", "dipole_and_polarisability": "ωB97M-V without its VV10 term, in PySCF, with all electrons in x2c-TZVPPall and diffuse functions. The polarisability is the electronic part alone, from the dipole in small static fields."}, "checks_against_measurements": ["On 1 measured peak cross section of a transition metal's compound, BEB on Hartree–Fock's levels is off by 0.30 Å² (2.0%), but that is too few to judge. BEB on G₀W₀'s levels is off by 9.7%.", "The rates, and the cross sections away from the peak, aren't checked.", "On 23 measured first photoelectron bands of transition metals' compounds (mostly closed shells), G₀W₀ is off by a mean of 0.25 eV (2.6%) and at most 0.7 eV, which passes the limit of 5% that was set beforehand. Their deeper levels aren't checked.", "On 16 measured polarisabilities (of hydrides, halides, three metallocenes and OsO4), ωB97M-V is off by a mean of 0.31 Å³ (3.6%), which passes the limit of 6% that was set beforehand, as do its trends. It had no case like this one, so this counts as unchecked."], "vertical_ionisation_energy_eV": {"ωB97M-V": 6.35, "PBE0-D3(BJ)": 6.37, "r²SCAN-D4": 6.43, "B2GP-PLYP-D3(BJ)": 6.31, "CCSD(T)": 6.36}, "Hartree–Fock_orbitals_[binding_eV,kinetic_eV,electrons]": [[6.9, 28.2, 1, "moved to the ionisation energy"], [7.1, 36.4, 1], [8.8, 46.1, 1], [9.1, 52.8, 1], [9.8, 51.9, 1], [10.0, 39.0, 1], [10.2, 41.1, 1], [10.3, 54.8, 2], [10.8, 55.8, 1], [11.3, 46.9, 1], [12.2, 47.6, 1], [13.2, 32.1, 2], [13.5, 33.4, 3], [13.8, 33.8, 1], [14.6, 35.5, 2], [14.7, 29.7, 2], [15.3, 32.8, 3], [15.7, 34.1, 1], [15.9, 30.2, 2], [16.7, 24.5, 2], [18.8, 30.8, 2], [20.0, 32.8, 2], [20.4, 35.1, 2], [23.1, 35.9, 2], [25.9, 40.2, 2], [26.5, 40.9, 2], [28.6, 36.5, 2], [32.2, 38.0, 2], [64.0, 60.2, 3], [66.4, 60.0, 2], [67.7, 59.5, 1], [112.8, 45.6, 2], [305.9, 435.9, 14]], "BEB_cross_section_Å²": {"8 eV": 0.474, "10 eV": 1.3, "12 eV": 2.66, "15 eV": 5.02, "20 eV": 9.67, "30 eV": 16.4, "50 eV": 21.8, "70 eV": 22.8, "100 eV": 22.1, "200 eV": 17.5, "500 eV": 10.3, "1000 eV": 6.22}, "its_peak": {"eV": 72, "Å²": 22.8}, "BEB_rate_coefficient_for_Maxwellian_electrons_m³_per_s": {"kT = 2 eV": {"value": 1.7e-15, "with_the_methods'_highest_and_lowest_ionisation_energies": [1.6e-15, 1.7e-15]}, "kT = 3 eV": {"value": 8.6e-15, "with_the_methods'_highest_and_lowest_ionisation_energies": [8.5e-15, 8.7e-15]}, "kT = 5 eV": {"value": 4.1e-14, "with_the_methods'_highest_and_lowest_ionisation_energies": [4e-14, 4.1e-14]}, "kT = 10 eV": {"value": 1.8e-13, "with_the_methods'_highest_and_lowest_ionisation_energies": [1.8e-13, 1.8e-13]}}, "on_G₀W₀'s_levels": {"G₀W₀_levels_[binding_eV,kinetic_eV,electrons,make-up]": [[6.3, 43.0, 1, "54% C 2p, 41% Ir 5d"], [6.5, 36.0, 1, "42% C 2p, 28% Ir 5d"], [7.2, 53.9, 1, "91% Ir 5d"], [7.5, 51.7, 1, "86% Ir 5d"], [7.8, 53.3, 1, "87% Ir 5d"], [8.0, 55.0, 1, "92% Ir 5d"], [8.2, 53.5, 1, "90% Ir 5d"], [8.4, 54.5, 1, "88% Ir 5d"], [9.6, 38.0, 2, "70% C 2p, 24% Ir 5d"], [10.2, 44.0, 1, "52% C 2p, 38% Ir 5d"], [10.5, 43.4, 1, "54% C 2p, 40% Ir 5d"], [12.3, 33.4, 3, "63% C 2p, 33% H 1s"], [12.6, 33.9, 3, "71% C 2p, 22% H 1s"], [13.3, 36.3, 2, "77% C 2p, 20% H 1s"], [13.4, 32.1, 2, "76% C 2p"], [13.9, 31.8, 3, "75% C 2p"], [14.1, 34.4, 1, "63% C 2p, 25% H 1s"], [14.6, 30.7, 2, "70% C 2p, 23% H 1s"], [15.4, 25.2, 2, "68% C 2p, 24% H 1s"], [16.8, 32.1, 2, "60% C 2p, 21% H 1s"], [17.8, 32.4, 2, "50% C 2p, 25% H 1s"], [18.0, 35.9, 2, "51% C 2p, 24% C 2s"], [20.4, 36.7, 2, "38% C 2s, 31% C 2p"], [22.5, 41.4, 4, "53% C 2s, 28% C 2p"], [24.6, 37.2, 2, "60% C 2s, 20% C 2p"], [27.0, 38.6, 2, "63% C 2s, 24% C 2p"], [58.0, 60.5, 5, "99% Ir 5p", "DFT's"], [59.5, 60.1, 1, "98% Ir 5p", "DFT's"], [101.3, 46.7, 2, "98% Ir 5s", "DFT's"], [279.9, 435.5, 14, "99% C 1s", "DFT's"]], "BEB_cross_section_Å²": {"8 eV": 0.676, "10 eV": 2.33, "12 eV": 4.23, "15 eV": 7.58, "20 eV": 13.3, "30 eV": 21.0, "50 eV": 26.6, "70 eV": 27.5, "100 eV": 26.3, "200 eV": 20.5, "500 eV": 11.9, "1000 eV": 7.18}, "its_peak": {"eV": 68, "Å²": 27.5}, "BEB_rate_coefficient_for_Maxwellian_electrons_m³_per_s": {"kT = 2 eV": 2.7e-15, "kT = 3 eV": 1.3e-14, "kT = 5 eV": 5.8e-14, "kT = 10 eV": 2.3e-13}, "agreement": "Its first level, at 6.33 eV, is 2% below ωB97M-V's vertical ionisation energy without its spin–orbit shift. Its peak is 21% above that on Hartree–Fock's levels, and its rate at kT = 3 eV is 52% above theirs."}, "in_ωB97M-V": {"dipole_moment_D": 0.64, "mean_polarisability_Å³": 19.2}, "atoms_in_ωB97X-D3(BJ)_Å": "Ir 0.000 0.000 0.000; C 0.361 1.328 1.713; C -0.748 1.748 0.871; C -0.915 3.081 0.195; C 0.368 3.637 -0.418; C -1.782 0.728 0.998; C -1.300 -0.285 1.884; C 0.010 0.082 2.315; H 1.276 1.891 1.894; H -1.690 2.980 -0.582; H -1.313 3.795 0.940; H 0.769 2.938 -1.169; H 0.183 4.606 -0.906; H 1.147 3.791 0.345; H -2.775 0.777 0.550; H -1.833 -1.192 2.167; H 0.647 -0.504 2.977", "run_times": ["ωB97X-D3(BJ) relaxations of a neutral species, with its vibrations, and its single points in four functionals and with spin–orbit coupling, and its ions at that structure, its Hartree–Fock orbitals and its dipole in small fields, in PySCF (17 atoms): 2,580 s on 8 vCPUs (AMD EPYC).", "ωB97X-D3(BJ) single points of a neutral and its cation, with the neutral's Hartree–Fock orbitals and G0W0 levels, in PySCF (17 atoms): 168 s on 8 vCPUs (Intel Xeon)."]}